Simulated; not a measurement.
{"formula": "HoPS4", "space_group": "I4_1/acd", "property": "band gap under pressure", "method": {"name": "r²SCAN, from cells of slightly less and more volume with the shape and atoms relaxed, at 0 K", "program": "our DFT code", "known_error": "In our tests of r²SCAN on nine mostly stiff crystals without moments, the gap's dE/d ln V was on average 1.0 eV from the measured one and its dE/dP 7 meV per GPa, though a soft crystal's error per GPa can be many times that; none of those tests used our PAW files with 4f in the core."}, "notes": ["With 4f held in the core, the band edges are those of the other electrons, and the real crystal may have a 4f level between them.", "The remaining notes are on the crystal's structure and ground state.", "A real form can lie above another if it is made at high pressure or temperature. DFT can also misrank two forms, as r²SCAN puts rutile above anatase, and hcp Co above bcc.", "Ho is calculated as trivalent, with its 4f electrons held in the core, so their moment and levels are left out. Its PAW file is pslibrary's, regenerated with an added f projector that was set by agreement with VASP.", "The gap in r²SCAN is usually too narrow, but the 4f levels that are left out, above all Pr's and Tb's, can really lie inside a wide gap, and make the real one narrower still."], "values": {"gap_slope_with_pressure_meV_per_GPa": 27.0, "gap_slope_with_log_volume_eV": -1.24, "least_direct_gap_slope_with_log_volume_eV": -1.38, "hydrostatic_bulk_modulus_GPa": 45.8}, "structure": {"origin_choice": 2, "cell": {"a": 10.696, "c": 19.002}, "sites": [["Ho", "8a", 0, 0.25, 0.375], ["Ho", "8b", 0, 0.25, 0.125], ["P", "16e", 0.0375, 0, 0.25], ["S", "32g", 0.066, 0.0046, 0.8397], ["S", "32g", 0.0872, 0.1136, 0.0036]], "relaxed_in": "r²SCAN", "starting_structure": "a calculated one from the Materials Project"}, "ground_state": {"method": "r²SCAN", "program": "our DFT code", "energy_above_hull_meV_per_atom": 6, "band_gap_eV": 2.56, "magnetic_order_without_4f_moments": "none"}, "notes_on_the_results": {"notes": ["With 2% less and more volume (steps of 0.02 in ln V), and the shape and atoms relaxed, the pressure changes by +0.96 and −0.87 GPa, which is a bulk modulus of 45.8 GPa. Each 1% of volume changes a by 0.39% and c by 0.22%.", "The r²SCAN gap changes by +25 meV when squeezed and by −24 meV when stretched, so dE/d ln V is −1.24 eV and dE/dP is 27.0 meV per GPa.", "The least direct gap changes by +28 meV when squeezed and by −27 meV when stretched, so its dE/d ln V is −1.38 eV and its dE/dP is 30.1 meV per GPa.", "The remaining notes are on the crystal's structure and ground state.", "The crystal lies 6 meV per atom above another structure of this formula, one built by analogy with a form of LuPS₄, in space group P2_1/c."]}, "run_times": {"this_property": ["Our DFT code, r²SCAN relaxation in a fixed cell, 5 runs (48 atoms, 36 k-points): from 17 s (1 step) to 81 s (4 steps) on 16 vCPUs, summing to 3.3 min.", "Our DFT code, r²SCAN single point with band energies, 3 runs (48 atoms, 16 k-points, bands at 13 k-points): 15 to 22 s each on 16 vCPUs (Intel Xeon), summing to 54 s.", "Together these used 67 vCPU-minutes."]}}